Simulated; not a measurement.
{"formula": "Sr4N2ICl", "space_group": "R-3m", "property": "orbital make-up of the electronic states", "method": {"name": "r²SCAN+rVV10, with Löwdin's projections of the states", "program": "our DFT code", "known_error": "In our tests on 61 crystals, our DFT code and VASP agreed within 0.05 eV on a centre and 1 point on a share nine times in ten, but another choice of orbitals often changes a share by 10 to 60% of itself, and typically moves a centre by 0.1 eV, or by 0.3 for an early metal's d and 0.7 for a metal's p."}, "notes": ["Our DFT code projects the states on free atoms' orbitals, made orthogonal by Löwdin's method, and our own script averages over energy, so counts and shares are approximate.", "A shell's centre is the mean energy of the middle 80% of its filled states, over all its element's atoms, and its marks are the means around their 10% and 90% points. Its count includes its share of the bonds, so a formally empty shell has one too.", "What a shell has below the lowest energy that is counted, as in the 2s bands of N, O and F, is left out, so its count can be short.", "Energies are from the valence-band top, and states are counted down to −12 eV. A shell may have gaps between its marks, so its centre is a mean and needn't be a level. Weight in a distant band can pull a mark far out, and the centre too.", "The shares of the highest filled and the lowest empty state are means over any states that are degenerate with them. Those within 0.3 eV can differ, since a flatter band nearby can outweigh that state.", "The rest of the states lies in shells that aren't named, such as most elements' outer s, or in no orbital, as between the atoms. Most metals' empty p shells aren't projected on, so their neighbours' counts and shares take in part of that weight.", "The empty d shell of Sr is projected on for the shares, and not for the counts.", "The d shell of Sr is wide enough to take in part of the neighbours' states, so its weight in the filled states can be too high.", "These states are calculated without spin–orbit coupling, which would split I 5p.", "The remaining notes are on the crystal's structure and ground state.", "The gap in r²SCAN+rVV10 is typically 20 to 30% too narrow, by our tests."], "structure": {"cell": {"a": 3.935, "c": 44.026}, "sites": [["Sr", "6c", 0, 0, 0.1182], ["Sr", "6c", 0, 0, 0.3914], ["N", "6c", 0, 0, 0.2451], ["I", "3a", 0, 0, 0], ["Cl", "3b", 0, 0, 0.5]], "relaxed_in": "r²SCAN+rVV10", "starting_structure": "a calculated one, made by putting other elements into a structure from the Materials Project or the Crystallography Open Database and relaxing it with the learned potential PET-OMat"}, "values": {"filled_shells": {"N 2p": {"electrons_per_atom": 4.9, "centre_eV": -0.32, "lower_mark_eV": -0.8, "upper_mark_eV": 0.0}, "I 5p": {"electrons_per_atom": 5.7, "centre_eV": -3.28, "lower_mark_eV": -4.3, "upper_mark_eV": -1.8}, "Cl 3p": {"electrons_per_atom": 5.7, "centre_eV": -4.95, "lower_mark_eV": -5.4, "upper_mark_eV": -4.4}}, "shares_within_0.3_eV_of_the_valence_band_top_percent": {"N 2p": 75, "Sr 4d": 20, "I 5p": 1, "the rest": 5}, "shares_within_0.3_eV_of_the_conduction_band_bottom_percent": {"Sr 4d": 92, "N 2p": 1, "the rest": 6}, "shares_of_the_highest_filled_state_percent": {"N 2p": 82, "Sr 4d": 11, "the rest": 6}, "shares_of_the_lowest_empty_state_percent": {"Sr 4d": 94, "the rest": 6}}, "ground_state": {"method": "r²SCAN+rVV10", "program": "our DFT code", "energy_above_hull_meV_per_atom": 4, "magnetic_order": "none"}, "run_times": {"this_property": ["Our DFT code, r²SCAN+rVV10 single point with density of states, 2 runs (8 atoms, 8×8×8 k-mesh, 16×16×16 k-mesh for the density of states): 28 to 37 s each on 16 vCPUs (Intel Xeon).", "Of these, the runs added for the analysis of the shells (methods run: r²SCAN+rVV10) used 9.9 vCPU-minutes.", "Of these, the runs added for the analysis of the band edges (methods run: r²SCAN+rVV10) used 7.5 vCPU-minutes.", "A calculation may also rest on runs that weren't added for it."]}}